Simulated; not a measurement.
{"series": "Atoms on a site of Pt, in monolayer PtS₂", "what_changes": "what is put in", "about": "These values are gathered from the members' own records, and the series may have further members that aren't given here. A pair of members is compared in the methods that have both. The methods disagree on it if two put it in opposite orders, each by more than any stated margin, and it's otherwise too close to tell if one is within that margin. Signs are counted likewise. A percentage is null where the mean size is within the margin. Agreement between methods doesn't show that they're right.", "quantities": [{"quantity": "the neutral defect's formation energy, with every element from its own phase, in eV", "methods_and_checks": ["Plane-wave DFT, of single defects or pairs in free-standing monolayers, in cells of 72 to 252 sites at Γ, with no spin–orbit coupling. Each charge's lowest shape and spin was searched for, and charged cells are corrected to a lone defect. HSE06, r²SCAN+rVV10 and rev-vdW-DF2 are relaxed on their own lattices. The screened hybrid, whose exact exchange follows the sheet's screening, is a single point on HSE06's structure. X_Y is X on a site of Y, v a vacancy, ad an adatom and i an interstitial. The levels missed their lab check, by about 15% of the gap against 12 that were measured on substrates, and ordered those no better than chance. HSE06's type of doping was right in 24 of 26 cases. No formation energy was checked against a measurement."], "members": [{"member": "v_Pt", "note": "Its reservoir is a metal that HSE06 suits poorly.", "HSE06": 4.44, "r²SCAN+rVV10": 4.16, "rev-vdW-DF2": 3.8}, {"member": "Mg_Pt", "note": "Its reservoir is a metal that HSE06 suits poorly."}, {"member": "Al_Pt", "note": "Its reservoir is a metal that HSE06 suits poorly.", "HSE06": -0.57, "r²SCAN+rVV10": -0.91, "rev-vdW-DF2": -0.93}, {"member": "Si_Pt", "note": "Its reservoir is a metal that HSE06 suits poorly.", "HSE06": -0.92, "r²SCAN+rVV10": -1.17, "rev-vdW-DF2": -1.1}, {"member": "S_Pt", "note": "Its reservoir is a metal that HSE06 suits poorly.", "HSE06": 3.46, "r²SCAN+rVV10": 2.74, "rev-vdW-DF2": 2.3}, {"member": "Ti_Pt", "note": "Its reservoir is a metal that HSE06 suits poorly.", "HSE06": -2.45, "r²SCAN+rVV10": -2.69, "rev-vdW-DF2": -2.41}, {"member": "V_Pt", "note": "Its reservoir is a metal that HSE06 suits poorly.", "HSE06": -1.23, "r²SCAN+rVV10": -1.15, "rev-vdW-DF2": -0.79}, {"member": "Cr_Pt", "note": "Its reservoir is a metal that HSE06 suits poorly.", "HSE06": 0.03, "r²SCAN+rVV10": -0.4, "rev-vdW-DF2": -0.01}, {"member": "Mn_Pt", "note": "Its reservoir is a metal that HSE06 suits poorly.", "HSE06": -0.41, "r²SCAN+rVV10": -1.01, "rev-vdW-DF2": -0.37}, {"member": "Fe_Pt", "note": "Its reservoir is a metal that HSE06 suits poorly.", "HSE06": 0.81, "r²SCAN+rVV10": 0.53, "rev-vdW-DF2": 0.55}, {"member": "Co_Pt", "note": "Its reservoir is a metal that HSE06 suits poorly.", "r²SCAN+rVV10": 0.73, "rev-vdW-DF2": 0.71}, {"member": "Ni_Pt", "note": "Its reservoir is a metal that HSE06 suits poorly.", "HSE06": 0.9, "r²SCAN+rVV10": 0.47, "rev-vdW-DF2": 0.45}, {"member": "Zn_Pt", "note": "Its reservoir is a metal that HSE06 suits poorly. At the charge 0, r²SCAN+rVV10 has another shape or spin than HSE06, and rev-vdW-DF2 starts from that.", "HSE06": 2.14, "r²SCAN+rVV10": 1.58, "rev-vdW-DF2": 1.52}, {"member": "Y_Pt", "note": "Its reservoir is a metal that HSE06 suits poorly.", "HSE06": -2.51, "r²SCAN+rVV10": -3.08, "rev-vdW-DF2": -2.9}, {"member": "Zr_Pt", "note": "Its reservoir is a metal that HSE06 suits poorly.", "HSE06": -3.2, "r²SCAN+rVV10": -3.43, "rev-vdW-DF2": -3.09}, {"member": "Nb_Pt", "note": "Its reservoir is a metal that HSE06 suits poorly.", "HSE06": -1.06, "r²SCAN+rVV10": -1.24, "rev-vdW-DF2": -1.01}, {"member": "Mo_Pt", "note": "Its reservoir is a metal that HSE06 suits poorly.", "HSE06": 0.37, "r²SCAN+rVV10": 0.21, "rev-vdW-DF2": 0.51}, {"member": "Ru_Pt", "note": "Its reservoir is a metal that HSE06 suits poorly.", "HSE06": 0.94, "r²SCAN+rVV10": 1.01, "rev-vdW-DF2": 1.18}, {"member": "Rh_Pt", "note": "Its reservoir is a metal that HSE06 suits poorly.", "HSE06": 0.64, "r²SCAN+rVV10": 0.65, "rev-vdW-DF2": 0.63}, {"member": "Pd_Pt", "note": "Its reservoir is a metal that HSE06 suits poorly.", "HSE06": 0.8, "r²SCAN+rVV10": 0.6, "rev-vdW-DF2": 0.52}, {"member": "Ag_Pt", "note": "Its reservoir is a metal that HSE06 suits poorly.", "HSE06": 3.52, "r²SCAN+rVV10": 2.8, "rev-vdW-DF2": 2.57}, {"member": "Lu_Pt", "note": "Its reservoir is a metal that HSE06 suits poorly.", "HSE06": -2.47, "r²SCAN+rVV10": -3.09, "rev-vdW-DF2": -2.82}, {"member": "Hf_Pt", "note": "Its reservoir is a metal that HSE06 suits poorly.", "HSE06": -3.31, "r²SCAN+rVV10": -3.53, "rev-vdW-DF2": -3.16}, {"member": "Ta_Pt", "note": "Its reservoir is a metal that HSE06 suits poorly.", "HSE06": -1.0, "r²SCAN+rVV10": -1.22, "rev-vdW-DF2": -1.07}, {"member": "W_Pt", "note": "Its reservoir is a metal that HSE06 suits poorly.", "HSE06": 0.88, "r²SCAN+rVV10": 0.72, "rev-vdW-DF2": 0.84}, {"member": "Re_Pt", "note": "Its reservoir is a metal that HSE06 suits poorly.", "HSE06": 0.8, "r²SCAN+rVV10": 0.84, "rev-vdW-DF2": 1.21}, {"member": "Os_Pt", "note": "Its reservoir is a metal that HSE06 suits poorly.", "HSE06": 1.45, "r²SCAN+rVV10": 1.46, "rev-vdW-DF2": 1.58}, {"member": "Ir_Pt", "note": "Its reservoir is a metal that HSE06 suits poorly.", "HSE06": 0.74, "r²SCAN+rVV10": 0.71, "rev-vdW-DF2": 0.71}]}, {"quantity": "the (+1/0) level, in eV above the middle of each method's own gap", "methods_and_checks": ["Plane-wave DFT, of single defects or pairs in free-standing monolayers, in cells of 72 to 252 sites at Γ, with no spin–orbit coupling. Each charge's lowest shape and spin was searched for, and charged cells are corrected to a lone defect. HSE06, r²SCAN+rVV10 and rev-vdW-DF2 are relaxed on their own lattices. The screened hybrid, whose exact exchange follows the sheet's screening, is a single point on HSE06's structure. X_Y is X on a site of Y, v a vacancy, ad an adatom and i an interstitial. The levels missed their lab check, by about 15% of the gap against 12 that were measured on substrates, and ordered those no better than chance. HSE06's type of doping was right in 24 of 26 cases. No formation energy was checked against a measurement."], "members": [{"member": "v_Pt", "note": "HSE06's gap is 2.69 eV.", "HSE06": -0.85, "screened hybrid": -0.75, "r²SCAN+rVV10": -0.68, "rev-vdW-DF2": -0.63}, {"member": "Mg_Pt", "note": "HSE06's gap is 2.69 eV. At the charge +1, r²SCAN+rVV10 has another shape or spin than HSE06, and rev-vdW-DF2 starts from that.", "HSE06": -1.43, "screened hybrid": -1.43, "r²SCAN+rVV10": -1.22, "rev-vdW-DF2": -1.06}, {"member": "Al_Pt", "note": "HSE06's gap is 2.69 eV. In HSE06 the perfect sheet's own level for trapped holes is deeper than this one or within 0.2 eV of it, so in this step the defect holds them little better, if at all. At the charge +1, r²SCAN+rVV10 has another shape or spin than HSE06, and rev-vdW-DF2 starts from that.", "HSE06": -1.54, "screened hybrid": -1.49, "r²SCAN+rVV10": -1.39, "rev-vdW-DF2": -1.23}, {"member": "Si_Pt", "note": "HSE06's gap is 2.69 eV. In HSE06 the perfect sheet's own level for trapped holes is deeper than this one or within 0.2 eV of it, so in this step the defect holds them little better, if at all.", "HSE06": -1.67, "screened hybrid": -1.54, "r²SCAN+rVV10": -1.36, "rev-vdW-DF2": -1.21}, {"member": "S_Pt", "note": "HSE06's gap is 2.69 eV.", "HSE06": -0.5, "screened hybrid": -0.49, "r²SCAN+rVV10": -0.53, "rev-vdW-DF2": -0.58}, {"member": "Ti_Pt", "note": "HSE06's gap is 2.69 eV.", "HSE06": -1.29, "screened hybrid": -1.23, "r²SCAN+rVV10": -1.18, "rev-vdW-DF2": -1.04}, {"member": "V_Pt", "note": "HSE06's gap is 2.69 eV. At the charge +1, r²SCAN+rVV10 has another shape or spin than HSE06, and rev-vdW-DF2 starts from that.", "HSE06": -1.25, "screened hybrid": -1.2, "r²SCAN+rVV10": -0.86, "rev-vdW-DF2": -0.56}, {"member": "Cr_Pt", "note": "HSE06's gap is 2.69 eV.", "HSE06": -1.47, "screened hybrid": -1.31, "rev-vdW-DF2": -0.92}, {"member": "Mn_Pt", "note": "HSE06's gap is 2.69 eV. In HSE06 the perfect sheet's own level for trapped holes is deeper than this one or within 0.2 eV of it, so in this step the defect holds them little better, if at all.", "HSE06": -1.57, "screened hybrid": -1.5, "r²SCAN+rVV10": -1.37, "rev-vdW-DF2": -1.23}, {"member": "Fe_Pt", "note": "HSE06's gap is 2.69 eV.", "HSE06": -1.27, "screened hybrid": -1.12, "r²SCAN+rVV10": -1.01, "rev-vdW-DF2": -0.86}, {"member": "Co_Pt", "note": "HSE06's gap is 2.69 eV.", "HSE06": -1.42, "screened hybrid": -1.47, "r²SCAN+rVV10": -1.37}, {"member": "Ni_Pt", "note": "HSE06's gap is 2.69 eV.", "HSE06": -1.48, "screened hybrid": -1.51, "r²SCAN+rVV10": -1.36}, {"member": "Zn_Pt", "note": "HSE06's gap is 2.69 eV. At the charge 0, r²SCAN+rVV10 has another shape or spin than HSE06, and rev-vdW-DF2 starts from that.", "HSE06": -1.18, "r²SCAN+rVV10": -1.27, "rev-vdW-DF2": -1.17}, {"member": "Y_Pt", "note": "HSE06's gap is 2.69 eV.", "screened hybrid": -1.07, "r²SCAN+rVV10": -0.97, "rev-vdW-DF2": -0.87}, {"member": "Zr_Pt", "note": "HSE06's gap is 2.69 eV.", "HSE06": -1.39, "screened hybrid": -1.32, "r²SCAN+rVV10": -1.17, "rev-vdW-DF2": -1.04}, {"member": "Nb_Pt", "note": "HSE06's gap is 2.69 eV.", "HSE06": -0.14, "r²SCAN+rVV10": -0.05, "rev-vdW-DF2": 0.01}, {"member": "Mo_Pt", "note": "HSE06's gap is 2.69 eV.", "HSE06": -0.62, "screened hybrid": -0.54, "r²SCAN+rVV10": -0.45, "rev-vdW-DF2": -0.23}, {"member": "Ru_Pt", "note": "HSE06's gap is 2.69 eV.", "HSE06": -1.27, "screened hybrid": -1.08, "r²SCAN+rVV10": -0.95, "rev-vdW-DF2": -0.85}, {"member": "Rh_Pt", "note": "HSE06's gap is 2.69 eV.", "HSE06": -1.48, "screened hybrid": -1.37, "r²SCAN+rVV10": -1.23, "rev-vdW-DF2": -1.11}, {"member": "Pd_Pt", "note": "No such level was found in or near the gap."}, {"member": "Ag_Pt", "note": "HSE06's gap is 2.69 eV.", "HSE06": -1.01, "screened hybrid": -0.94, "r²SCAN+rVV10": -0.87, "rev-vdW-DF2": -0.75}, {"member": "Lu_Pt", "note": "HSE06's gap is 2.69 eV.", "HSE06": -1.21, "screened hybrid": -1.09, "r²SCAN+rVV10": -0.99, "rev-vdW-DF2": -0.89}, {"member": "Hf_Pt", "note": "HSE06's gap is 2.69 eV.", "HSE06": -1.46, "screened hybrid": -1.33, "r²SCAN+rVV10": -1.21, "rev-vdW-DF2": -1.07}, {"member": "Ta_Pt", "note": "HSE06's gap is 2.69 eV.", "HSE06": 0.23, "screened hybrid": 0.22, "rev-vdW-DF2": 0.17}, {"member": "W_Pt", "note": "HSE06's gap is 2.69 eV.", "HSE06": -0.27, "screened hybrid": -0.22, "r²SCAN+rVV10": -0.17, "rev-vdW-DF2": -0.04}, {"member": "Re_Pt", "note": "HSE06's gap is 2.69 eV.", "HSE06": -1.07, "screened hybrid": -0.98, "r²SCAN+rVV10": -0.88, "rev-vdW-DF2": -0.61}, {"member": "Os_Pt", "note": "HSE06's gap is 2.69 eV.", "HSE06": -0.95, "screened hybrid": -0.83, "r²SCAN+rVV10": -0.74, "rev-vdW-DF2": -0.68}, {"member": "Ir_Pt", "note": "HSE06's gap is 2.69 eV.", "HSE06": -1.42, "screened hybrid": -1.31, "r²SCAN+rVV10": -1.18, "rev-vdW-DF2": -1.05}]}, {"quantity": "the (0/-1) level, in eV above the middle of each method's own gap", "methods_and_checks": ["Plane-wave DFT, of single defects or pairs in free-standing monolayers, in cells of 72 to 252 sites at Γ, with no spin–orbit coupling. Each charge's lowest shape and spin was searched for, and charged cells are corrected to a lone defect. HSE06, r²SCAN+rVV10 and rev-vdW-DF2 are relaxed on their own lattices. The screened hybrid, whose exact exchange follows the sheet's screening, is a single point on HSE06's structure. X_Y is X on a site of Y, v a vacancy, ad an adatom and i an interstitial. The levels missed their lab check, by about 15% of the gap against 12 that were measured on substrates, and ordered those no better than chance. HSE06's type of doping was right in 24 of 26 cases. No formation energy was checked against a measurement."], "members": [{"member": "v_Pt", "note": "HSE06's gap is 2.69 eV.", "HSE06": 0.95, "screened hybrid": 0.84, "r²SCAN+rVV10": 0.79, "rev-vdW-DF2": 0.77}, {"member": "Mg_Pt", "note": "HSE06's gap is 2.69 eV.", "HSE06": -0.24, "r²SCAN+rVV10": -0.14, "rev-vdW-DF2": -0.06}, {"member": "Al_Pt", "note": "HSE06's gap is 2.69 eV.", "HSE06": -0.6, "screened hybrid": -0.56, "r²SCAN+rVV10": -0.5, "rev-vdW-DF2": -0.39}, {"member": "Si_Pt", "note": "HSE06's gap is 2.69 eV. In HSE06 and the screened hybrid the perfect sheet's own level for trapped electrons is deeper than this one or within 0.2 eV of it, so in this step the defect holds them little better, if at all.", "HSE06": 1.6, "screened hybrid": 1.53}, {"member": "S_Pt", "note": "HSE06's gap is 2.69 eV.", "HSE06": 1.31, "screened hybrid": 1.31, "r²SCAN+rVV10": 1.32}, {"member": "Ti_Pt", "note": "HSE06's gap is 2.69 eV.", "HSE06": 0.95, "screened hybrid": 1.1, "r²SCAN+rVV10": 1.15, "rev-vdW-DF2": 1.11}, {"member": "V_Pt", "note": "HSE06's gap is 2.69 eV.", "HSE06": 0.07, "screened hybrid": 0.28, "r²SCAN+rVV10": 0.46, "rev-vdW-DF2": 0.72}, {"member": "Cr_Pt", "note": "HSE06's gap is 2.69 eV.", "HSE06": -0.53, "screened hybrid": -0.42, "r²SCAN+rVV10": -0.24, "rev-vdW-DF2": 0.03}, {"member": "Mn_Pt", "note": "HSE06's gap is 2.69 eV.", "HSE06": 0.59, "screened hybrid": 0.81, "r²SCAN+rVV10": 0.95, "rev-vdW-DF2": 1.11}, {"member": "Fe_Pt", "note": "HSE06's gap is 2.69 eV. At the charge -1, r²SCAN+rVV10 has another shape or spin than HSE06, and rev-vdW-DF2 starts from that.", "HSE06": 0.11, "screened hybrid": 0.4, "r²SCAN+rVV10": 0.49, "rev-vdW-DF2": 0.37}, {"member": "Co_Pt", "note": "HSE06's gap is 2.69 eV.", "HSE06": -0.12, "screened hybrid": -0.11, "r²SCAN+rVV10": -0.08, "rev-vdW-DF2": -0.1}, {"member": "Ni_Pt", "note": "HSE06's gap is 2.69 eV.", "HSE06": 0.42, "screened hybrid": 0.61, "r²SCAN+rVV10": 0.73, "rev-vdW-DF2": 0.88}, {"member": "Zn_Pt", "note": "HSE06's gap is 2.69 eV. At the charge 0, r²SCAN+rVV10 has another shape or spin than HSE06, and rev-vdW-DF2 starts from that.", "HSE06": -0.1, "screened hybrid": -0.1, "r²SCAN+rVV10": -0.05, "rev-vdW-DF2": -0.01}, {"member": "Y_Pt", "note": "HSE06's gap is 2.69 eV.", "HSE06": -0.26, "screened hybrid": -0.12, "r²SCAN+rVV10": 0.0, "rev-vdW-DF2": 0.1}, {"member": "Zr_Pt", "note": "HSE06's gap is 2.69 eV.", "HSE06": 1.4, "screened hybrid": 1.35, "r²SCAN+rVV10": 1.32}, {"member": "Nb_Pt", "note": "HSE06's gap is 2.69 eV.", "HSE06": 1.21, "screened hybrid": 1.16, "r²SCAN+rVV10": 1.22, "rev-vdW-DF2": 1.08}, {"member": "Mo_Pt", "note": "HSE06's gap is 2.69 eV.", "HSE06": 0.41, "screened hybrid": 0.46, "r²SCAN+rVV10": 0.53, "rev-vdW-DF2": 0.7}, {"member": "Ru_Pt", "note": "HSE06's gap is 2.69 eV.", "HSE06": 0.08, "screened hybrid": 0.19, "r²SCAN+rVV10": 0.24, "rev-vdW-DF2": 0.24}, {"member": "Rh_Pt", "note": "HSE06's gap is 2.69 eV.", "HSE06": -0.49, "screened hybrid": -0.38, "r²SCAN+rVV10": -0.28}, {"member": "Pd_Pt", "note": "HSE06's gap is 2.69 eV.", "HSE06": 1.08, "screened hybrid": 1.1, "r²SCAN+rVV10": 1.1, "rev-vdW-DF2": 1.1}, {"member": "Ag_Pt", "note": "HSE06's gap is 2.69 eV. At the charge -1, r²SCAN+rVV10 has another shape or spin than HSE06, and rev-vdW-DF2 starts from that.", "HSE06": 0.23, "screened hybrid": 0.32, "r²SCAN+rVV10": 0.35, "rev-vdW-DF2": 0.44}, {"member": "Lu_Pt", "note": "HSE06's gap is 2.69 eV.", "HSE06": -0.28, "screened hybrid": -0.13, "r²SCAN+rVV10": -0.01, "rev-vdW-DF2": 0.08}, {"member": "Hf_Pt", "note": "HSE06's gap is 2.69 eV. In HSE06 and the screened hybrid the perfect sheet's own level for trapped electrons is deeper than this one or within 0.2 eV of it, so in this step the defect holds them little better, if at all.", "HSE06": 1.46, "screened hybrid": 1.41, "r²SCAN+rVV10": 1.37}, {"member": "Ta_Pt", "note": "HSE06's gap is 2.69 eV.", "HSE06": 1.11, "screened hybrid": 1.11, "r²SCAN+rVV10": 1.11, "rev-vdW-DF2": 1.02}, {"member": "W_Pt", "note": "HSE06's gap is 2.69 eV.", "HSE06": 0.8, "screened hybrid": 0.8, "r²SCAN+rVV10": 0.82, "rev-vdW-DF2": 0.87}, {"member": "Re_Pt", "note": "HSE06's gap is 2.69 eV.", "HSE06": 1.18, "screened hybrid": 1.16, "r²SCAN+rVV10": 1.09, "rev-vdW-DF2": 0.9}, {"member": "Os_Pt", "note": "HSE06's gap is 2.69 eV.", "HSE06": 0.37, "screened hybrid": 0.4, "r²SCAN+rVV10": 0.42, "rev-vdW-DF2": 0.36}, {"member": "Ir_Pt", "note": "HSE06's gap is 2.69 eV.", "HSE06": -0.28, "screened hybrid": -0.18, "r²SCAN+rVV10": -0.1, "rev-vdW-DF2": -0.06}]}]}